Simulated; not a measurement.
{"formula": "Ba3Ti2S7", "space_group": "I4/mmm", "property": "dielectric response", "method": {"name": "r²SCAN perturbation theory, at 0 K", "program": "dft", "known_error": "In our tests against measurements, in r²SCAN, electronic permittivities over 5, in transition metals' compounds, were typically 16% too high (12 crystals)."}, "notes": ["The indices and the reflectance, at normal incidence, hold well below the gap and above the vibrations, and the polarisability is by Clausius and Mossotti's relation. A single permittivity is a mean over directions, and the single index and the reflectance follow from the mean electronic permittivity. The principal indices are listed lowest first, and the birefringence is their spread.", "Tensors have x along a and y in the plane of a and b, and a Born tensor is that of the atom at its site's listed position, with a row for each direction of the field. An element's sites are numbered in the structure's order.", "The listed frequencies are harmonic, at Γ and transverse, with each degenerate set given once, and a negative one is imaginary. Stability away from Γ wasn't calculated."], "caution": "Some of these results are doubtful; see the notes after them.", "values": {"static_permittivity": null, "electronic_permittivity": 11.5, "ionic_permittivity": null, "refractive_index": 3.4, "principal_refractive_indices": [2.893, 3.621, 3.621], "birefringence": 0.727, "reflectance_below_the_gap": 0.297, "electronic_polarisability_Å3_per_formula_unit": 54.2, "static_permittivity_tensor": null, "electronic_permittivity_tensor": [[13.1, 0, 0], [0, 13.1, 0], [0, 0, 8.37]], "born_charges_e": [{"site": "Ba1", "mean": 2.6, "tensor": [[2.95, 0, 0], [0, 2.95, 0], [0, 0, 1.92]]}, {"site": "Ba2", "mean": 2.85, "tensor": [[2.54, 0, 0], [0, 2.54, 0], [0, 0, 3.46]]}, {"site": "Ti", "mean": 8.92, "tensor": [[10.4, 0, 0], [0, 10.4, 0], [0, 0, 5.97]]}, {"site": "S1", "mean": -3.26, "tensor": [[-2.52, 0, 0], [0, -2.52, 0], [0, 0, -4.74]]}, {"site": "S2", "mean": -3.32, "tensor": [[-2.48, 0, 0], [0, -2.48, 0], [0, 0, -5.0]]}, {"site": "S3", "mean": -4.06, "tensor": [[-7.94, 0, 0], [0, -2.73, 0], [0, 0, -1.51]]}], "infrared_active_frequencies_cm-1": [-124, 58, 82, 95, 120, 123, 153, 159, 259, 299, 334], "permittivity_that_each_adds": null, "other_optical_frequencies_cm-1": [-103, 50, 95, 112, 138, 141, 152, 167, 238, 295, 330], "highest_polar_longitudinal_frequency_cm-1": 388}, "structure": {"cell": {"a": 4.796, "c": 25.34}, "sites": [["Ba", "2a", 0, 0, 0], ["Ba", "4e", 0, 0, 0.1812], ["Ti", "4e", 0, 0, 0.4015], ["S", "2b", 0, 0, 0.5], ["S", "4e", 0, 0, 0.3058], ["S", "8g", 0, 0.5, 0.0951]], "relaxed_in": "r²SCAN", "starting_structure": "a calculated one from the Alexandria database"}, "ground_state": {"method": "r²SCAN", "program": "dft", "energy_above_hull_meV_per_atom": 38, "magnetic_order": "none"}, "notes_on_the_results": {"notes": ["The least direct gap is only 0.35 eV in r²SCAN, whose gaps are usually too narrow, so the electronic permittivity and the figures that grow with it may be too large. In our tests r²SCAN's ε∞ was 7% above measurement in GaAs, but 29% in Cu₂O, whose band edge has d states.", "The static permittivity is too unsure to count as a result. A vibration at Γ is imaginary, at 124i cm⁻¹, so in r²SCAN the crystal would distort, unless zero-point motion or heat holds it. The ions' response holds only at a minimum. Moving the atoms along the vibration at 124i cm⁻¹ would lower the space group to Imm2 or Fmm2, or further, depending on how its components are combined. From the electrons and the real vibrations alone, the static permittivity would be 32.4 in the plane of a and b and 38.1 along c, with a mean of 34.3. That leaves out a polar vibration that came out imaginary or at zero, so a real crystal's value may be far higher for a field along that vibration's dipole.", "The lowest optical vibration's kinetic energy is 75% Ti and 24% S, and the highest one's 98% S.", "By site, the lowest vibration's kinetic energy is 75% Ti and 17% S3.", "With so narrow a gap the electronic permittivity can be far off.", "The structure's symmetry forbids piezoelectricity.", "The remaining notes are on the crystal's structure and ground state.", "In r²SCAN, a gap as narrow as this crystal's is often half the real one, or less."]}, "run_times": {"this_property": ["r²SCAN DFPT Γ-point phonons, permittivity and Born charges with their ground state (12 atoms, 128 k-points, 392-point k-mesh for the density and further k-points of its own for the field's response): 41 s on 16 vCPUs (AMD EPYC)."]}}